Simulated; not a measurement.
{"formula": "Nb2PdSe6", "space_group": "C2/m", "property": "one free layer's structure and bands, and the energy to peel it off the crystal", "method": {"name": "r²SCAN+rVV10", "program": "dft", "known_error": "In our tests its exfoliation energies lay within the wide scatter of measurements for three crystals and 35% under the one measurement for a fourth, and of gapless layers only graphene has been compared, whose work function it put 0.3 eV too low."}, "notes": ["The layer's values leave out spin–orbit coupling.", "The shortest contact between the crystal's layers is Se–Se.", "The layer was relaxed with about 14 Å of vacuum between its images, keeping its symmetry, and wasn't tested for distortions or unstable vibrations. Its cell is converged to about 0.3% by its stress, with any steps made between relaxations in fixed cells.", "The space group and the ground state are the bulk crystal's, as are the sizes of the errors in the later notes, though their warnings about the method hold for the layer too."], "caution": "Some of these results are doubtful; see the notes after them.", "structure": {"free_layer": {"layer_group_in_its_standard_setting": "c2/m11", "cell": {"a": 3.383, "b": 9.615, "gamma": 100.13}, "columns": ["element", "x", "y", "height_Å"], "atoms": [["Pd", 0.0, 0.0, 0.0], ["Nb", 0.352, 0.7041, -0.452], ["Nb", 0.648, 0.2959, 0.452], ["Se", 0.921, 0.842, -1.946], ["Se", 0.1067, 0.2133, -1.39], ["Se", 0.757, 0.514, -1.361], ["Se", 0.243, 0.486, 1.361], ["Se", 0.8933, 0.7867, 1.39], ["Se", 0.079, 0.158, 1.946]], "relaxed_in": "r²SCAN+rVV10"}, "bulk_crystal": {"cell": {"a": 12.599, "b": 3.386, "c": 10.472, "beta": 116.52}, "sites": [["Pd", "2a", 0, 0, 0], ["Nb", "4i", 0.3207, 0, 0.7111], ["Se", "4i", 0.0064, 0, 0.2382], ["Se", "4i", 0.2173, 0, 0.1249], ["Se", "4i", 0.3401, 0, 0.4604]], "relaxed_in": "r²SCAN+rVV10", "starting_structure": "a calculated one, made by putting other elements into a structure from the Materials Project or the Crystallography Open Database and relaxing it with the learned potential PET-OMat"}}, "values": {"exfoliation_energy_meV_per_Å2": 23.0, "exfoliation_energy_meV_per_atom": 82, "layer_band_gap_eV": 0.0, "layer_states_at_fermi_level_per_eV_per_atom": 0.17, "layer_band_overlap_eV": 0.38, "layer_work_function_eV": 5.35, "layer_magnetic_order": "none", "layer_thickness_between_outermost_nuclei_Å": 3.89, "layer_strain_when_freed_percent": {"least": -0.5, "greatest": -0.1}, "layer_spacing_in_the_crystal_Å": 6.21, "shortest_contact_between_layers_Å": 3.51}, "ground_state": {"method": "r²SCAN+rVV10", "program": "dft", "energy_above_hull_meV_per_atom": 0, "magnetic_order": "none"}, "notes_on_the_results": {"notes": ["The layer's bands overlap only slightly, and the method makes gaps too narrow, so the real layer may have one."]}, "run_times": {"this_property": ["r²SCAN+rVV10 single point, 15 runs (9 atoms): from 13 s (96 k-points, cell with vacuum) to 38 s (1,056 k-points) on 16 vCPUs (AMD EPYC), summing to 7.3 min.", "r²SCAN+rVV10 relaxation in a fixed cell, 4 runs (9 atoms, 96 k-points, cell with vacuum): from 16 s to 19 s (both of those: 4 steps) on 16 vCPUs (AMD EPYC), summing to 71 s.", "r²SCAN+rVV10 single point with band energies, 3 runs (9 atoms, 96 k-points, cell with vacuum): from 13 s (bands at 25 k-points) to 17 s (bands at 20 k-points) on 16 vCPUs (AMD EPYC), summing to 45 s.", "Together these used 2.5 vCPU-hours."]}}